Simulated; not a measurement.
{"material": "amorphous In₄₁Si₂₄Ga₂₂Sn₁₃ oxide", "nominal_atomic_percent": {"Ga": 8.19, "In": 15.27, "O": 62.76, "Si": 8.94, "Sn": 4.84}, "how_its_cells_were_made": "The learned potential PET-MAD-S 1.6 cooled 6 melts of about 102 atoms (starting temperature 3500 to 4300 K) at 77 to 95 K/ps, with its pressure corrected to DFT's, to 45% of their starting temperature, and then to 300 K in a few ps. VASP, in r²SCAN+rVV10 without spin, then relaxed each glass's atoms and volume at 0 K. Springs kept the hot anions from pairing. So fast a quench leaves more disorder than a real glass has, and the composition may really crystallise or unmix.", "cell": "Number 4 of 6. One cell's values scatter about the glass's.", "atoms_in_the_cell": {"Ga": 9, "In": 15, "O": 64, "Si": 9, "Sn": 5}, "structure": {"method": "A learned potential's quench, last relaxed in r²SCAN+rVV10 by our DFT code.", "cubic_cell_side_angstrom": 11.086, "positions_angstrom": {"Ga": [[8.65, 5.23, 5.55], [2.97, 3.87, 3.57], [5.53, 0.72, 9.4], [3.52, 5.67, 6.03], [9.34, 10.65, 6.7], [3.55, 0.35, 0.94], [6.41, 2.01, 1.06], [6.67, 4.59, 1.91], [4.12, 4.11, 10.84]], "In": [[2.08, 8.66, 3.0], [6.52, 6.85, 11.08], [10.74, 1.23, 9.08], [1.5, 10.34, 6.14], [2.28, 10.15, 9.82], [10.15, 7.88, 4.88], [9.75, 5.66, 0.6], [7.37, 1.93, 5.46], [0.04, 2.29, 6.13], [5.32, 0.06, 3.63], [9.51, 2.92, 3.0], [0.37, 4.84, 8.82], [10.35, 8.57, 8.66], [7.17, 8.52, 5.06], [4.18, 8.68, 5.8]], "O": [[6.96, 6.63, 9.04], [7.91, 10.31, 1.53], [10.01, 7.63, 0.88], [1.62, 7.54, 1.04], [9.52, 5.63, 9.44], [5.49, 9.21, 4.21], [0.02, 2.65, 1.29], [4.42, 5.91, 11.05], [3.89, 0.45, 10.17], [6.25, 6.29, 2.58], [5.75, 1.18, 7.67], [3.06, 8.01, 9.61], [0.76, 6.92, 8.47], [8.89, 9.49, 3.94], [8.44, 8.69, 9.92], [2.6, 3.25, 0.35], [5.52, 3.58, 0.81], [3.11, 7.13, 7.08], [1.14, 0.71, 10.46], [1.76, 9.26, 7.97], [0.05, 3.25, 4.36], [2.23, 4.96, 4.9], [2.27, 4.4, 8.15], [4.6, 6.66, 4.85], [3.13, 2.14, 3.94], [1.97, 0.98, 1.91], [2.23, 8.74, 5.05], [1.04, 0.56, 4.51], [8.22, 3.65, 4.7], [9.93, 4.95, 2.59], [3.27, 10.63, 3.46], [4.46, 3.28, 9.26], [5.1, 0.9, 1.76], [7.73, 5.33, 0.56], [0.68, 0.74, 7.29], [5.87, 8.06, 6.83], [10.6, 9.3, 6.34], [7.4, 0.55, 3.76], [7.71, 9.85, 6.63], [3.75, 7.32, 2.51], [5.36, 1.45, 5.25], [4.49, 4.68, 3.12], [0.38, 9.12, 10.33], [7.55, 2.94, 2.17], [10.65, 3.07, 8.09], [8.09, 4.93, 7.25], [0.49, 4.79, 10.99], [9.61, 0.72, 10.91], [9.78, 0.76, 2.7], [6.9, 1.22, 10.58], [8.28, 6.87, 4.76], [2.97, 9.69, 0.81], [0.5, 7.25, 3.55], [5.45, 8.47, 0.3], [8.86, 7.46, 7.61], [6.45, 10.17, 9.36], [3.76, 10.74, 6.46], [3.36, 2.14, 7.11], [10.47, 5.74, 5.61], [9.54, 10.64, 8.55], [1.62, 4.48, 2.38], [4.52, 4.43, 6.83], [0.35, 9.72, 1.8], [9.22, 1.26, 6.05]], "Si": [[8.36, 6.04, 8.37], [3.64, 3.58, 7.89], [2.19, 7.69, 8.28], [1.21, 3.75, 0.95], [2.28, 0.85, 3.54], [0.27, 8.43, 0.73], [8.55, 10.75, 2.95], [4.51, 1.1, 6.63], [4.77, 6.29, 3.27]], "Sn": [[0.39, 5.26, 3.92], [8.08, 10.54, 10.63], [7.12, 8.65, 8.24], [0.09, 0.59, 1.13], [3.62, 7.71, 0.45]]}}, "density": {"method": "The volume that VASP's r²SCAN+rVV10 gave after the learned potential's quench.", "known_error": "It was 4% from the measured density (root mean square) in 45 oxide glasses and dense films.", "g_per_cm3": 5.14}, "thermal_conductivity": {"method": "Calculated by the harmonic theory of Allen and Feldman, in r²SCAN+rVV10 without spin, by our plane-wave PAW DFT code. That relaxed the cell's atoms again at its volume, to 0.003 eV/Å, and found its force constants by perturbation theory, at 500 eV and Γ. They were interpolated to 4×4×4 wavevectors, with the long-ranged forces of the Born charges. A mode's diffusivity sums its couplings to the others by the heat flux, and we gave that sum's delta function a Gaussian's standard deviation of 1.1 meV, which is four spacings of the lower half of the modes. The modes have Bose–Einstein statistics, and the structure is frozen at every temperature. Anharmonicity, the long free paths of sound waves, any electrons' heat and a film's interfaces are left out.", "known_error": "It usually reads low, and it failed its check on films. For about 55 bulk oxide glasses at room temperature, it gave a median 0.8 of the measured value, and 0.65 to 1.1 for eight in ten. About a quarter of those were measured as diffusivities, which we multiplied by our own heat capacities. For 19 oxide and nitride films the median was 0.8 too, but that range was 0.5 to 1.6, and it predicted the changes between one laboratory's films no better than assuming none. In–Zn and In–Ga–Zn oxides read 0.45 to 0.75, and no oxide of Hf or Zr could be checked. Other temperatures are nearly unchecked, and the cold values can be much lower still, as Si₃N₄'s was at 100 K.", "at_300_k_w_per_m_k": 0.601, "along_x_y_and_z_at_300_k_w_per_m_k": [0.554, 0.622, 0.628], "by_temperature_w_per_m_k": {"100 K": 0.356, "150 K": 0.458, "200 K": 0.524, "250 K": 0.569, "300 K": 0.601, "400 K": 0.642, "500 K": 0.665, "600 K": 0.68}}, "dielectric_response": {"method": "Perturbation theory in r²SCAN+rVV10 by our DFT code, on a shifted 2×2×2 mesh, with the ions' part from the harmonic modes at Γ. One soft mode can dominate that part in a cell.", "known_error": "These weren't themselves checked against measurements. In 356 oxide cells both constants were a median 2% above those of a method in VASP, whose static constant erred by about 25% against measured oxides. That one was 1.6 to 1.8 times too high for five of nine films with much La or Zr, and only 0.4 to 0.6 of the four highest measured constants, those of Nb₂O₅, SrTa₂O₆, LaLuO₃ and a bismuth borate.", "electronic_dielectric_constant": 3.42, "static_dielectric_constant": 10.1, "mean_born_charges_e": {"Ga": 2.88, "In": 3.17, "O": -1.9, "Si": 3.19, "Sn": 3.9}}, "run_times": ["r²SCAN+rVV10 relaxation, perturbation theory with a field and Allen–Feldman sums in our DFT code (102 atoms): 565 s on 16 vCPUs (AMD EPYC)."]}